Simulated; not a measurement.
{"formula": "PbSn2I6", "space_group": "R-3m", "property": "refractive index and optical absorption", "method": {"name": "r²SCAN+rVV10 by independent particles, moved to HSE06's gap, without excitons, local fields, phonons or spin–orbit coupling", "program": "dft", "known_error": "In our tests on 54 crystals with direct gaps over 1.2 eV, it missed the refractive index measured below the gap by 3% on average, while Abbe numbers were about a quarter too high, and absorption near the edge was often only half the measured."}, "notes": ["Local fields would lower the index and the absorption most for light polarised perpendicular to its layers. In our tests on four layered semiconductors, that index less the one within the layers was 0.2 to 0.6 too high, so a large birefringence may be half the real one, and a small one many times too small or of the wrong sign. If p, d or f levels of Pb and I form a band edge, spin–orbit coupling mixes them, which can brighten a weak or forbidden transition, though not one that parity forbids, and can shrink the spread between polarisations.", "The onsets share the error of HSE06's gap. In our tests on ten halides of Tl or Pb, HSE06 without spin–orbit coupling missed the measured gap by 0.3 eV on average, either way.", "In our tests on five halides of Tl or Pb, HSE06's gap with the coupling was 0.4 to 1.0 eV narrower than the measured one.", "Coordinates of k are in the reciprocal axes of the conventional cell.", "The remaining notes are on the crystal's structure and ground state.", "Without spin–orbit coupling, the gap in r²SCAN+rVV10 of a halide of Tl or Pb is typically about 10% too narrow.", "With spin–orbit coupling a gap in r²SCAN+rVV10 is usually too narrow, so it needn't be nearer the real one than the gap without."], "caution": "Some of these results are doubtful; see the notes after them.", "values": {"refractive_index_at_long_wavelengths": 2.57, "electronic_permittivity": 6.62, "refractive_index_at_589_nm": 2.83, "refractive_index_at_589_nm_by_polarisation": {"across c": 2.86, "along c": 2.78}, "birefringence_at_long_wavelengths": 0.053, "birefringence_at_589_nm": 0.082, "abbe_number": null, "onset_of_direct_absorption_at_1_per_μm_eV": 2.74, "onset_above_band_gap_eV": 0.28, "onset_of_direct_absorption_at_10_per_μm_eV": 3.24, "direct_absorption_at_589_nm_per_μm": 0, "efficiency_of_an_ideal_solar_cell_0.5_μm_thick_by_direct_absorption_percent": 9.1}, "structure": {"cell": {"a": 4.501, "c": 63.421}, "sites": [["Pb", "3a", 0, 0, 0], ["Sn", "6c", 0, 0, 0.4449], ["I", "6c", 0, 0, 0.0825], ["I", "6c", 0, 0, 0.1926], ["I", "6c", 0, 0, 0.3031]], "relaxed_in": "r²SCAN+rVV10", "starting_structure": "a calculated one, made by putting other elements into a structure from the Materials Project or the Crystallography Open Database and relaxing it with the learned potential PET-OMat"}, "ground_state": {"method": "r²SCAN+rVV10", "program": "dft", "energy_above_hull_meV_per_atom": 0, "magnetic_order": "none"}, "notes_on_the_results": {"notes": ["Every transition is moved up by 0.36 eV, which makes the least direct gap 2.46 eV, as in HSE06. That is also its band gap.", "The transition across r²SCAN+rVV10's least direct gap, at the zone-boundary point k = (0, 0, 1.5), is weak: its Kane energy 2|p|²/m is 0.72 eV, as a mean over polarisations (0.00 across c and 2.2 along c). The first transition at that point whose mean Kane energy is 1 eV or more lies 0.78 eV higher.", "Some polarisation reaches 1 per μm at 2.51 eV, and at 2.85 eV all of them do, a spread of 0.34 eV. By axis, it is first reached at 2.85 eV across c and 2.51 eV along c.", "Up to 9 eV, the mean ε₂, smoothed by 0.1 eV, has peaks of 16 at 4.8 eV and 4.9 at 8.3 eV.", "The mean index rises by 0.2733 from 656 to 486 nm, for an Abbe number of 6.7, which doesn't count, since the crystal absorbs at or near those wavelengths.", "Sunlight (AM1.5G) offers 6.7 mA/cm² above the band gap of 2.46 eV, of which a film 500 nm thick on a mirror, with no reflection at its front, absorbs 4.6. With only the radiative loss of a perfect absorber with that gap, a film's efficiency would be 9.1%.", "Spin–orbit coupling, which is left out, narrows the least direct gap by 0.58 eV, and may move the onsets by as much. The absorption at 589 nm could then be much stronger. A solar cell's efficiency could be far from this one."]}, "run_times": {"this_property": ["HSE06 single point with band energies (9 atoms, 25 k-points, bands at 3 k-points): 39 s on 16 vCPUs (Intel Xeon).", "r²SCAN+rVV10 single point with independent-particle optics (9 atoms, 49 k-points, 134 bands, k·p interpolation between the k-points): 45 s on 4 vCPUs (Intel Xeon).", "r²SCAN+rVV10 single point with independent-particle optics (9 atoms, 49 k-points, 1 k-point for the optics, 21 empty bands): 32 s on 4 vCPUs (Intel Xeon).", "Together these used 16 vCPU-minutes."]}}